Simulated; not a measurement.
{"formula": "Hf5Mn4Ag", "space_group": "P4/mmm", "property": "relaxed structure and formation energy", "method": {"name": "r²SCAN", "program": "dft", "known_error": "On magnetic metals in our tests, it missed measured formation enthalpies by 0.08 eV per atom and volumes by 2% on average. Its competing phases and elements may have used any of our builds. Put on one zero, their energies agreed within 0.13 meV per atom in nine of ten, but about one magnetic run in fifty ended in another state."}, "notes": ["A learned potential took the relaxation's first steps, and DFT finished it. No distortion of lower symmetry was looked for, except any that an order of spins or orbitals brings, so the crystal may be unstable against one.", "The values with spin–orbit coupling rest on a further run, with no atom moved and the spins started along c. All the others leave it out.", "The hull is built from a list of measured and predicted phases of these elements, in the same method. Most of those were relaxed by a learned potential and then loosely by DFT, which in a few left the potential's cell as it was.", "In our tests the cohesive energies of 22 transition metals missed by 0.4 eV per atom on average, and a compound carries its elements' errors in proportion.", "The states at the Fermi level are averaged over about 0.1 eV.", "A label such as Hf1 counts that element's sites, in the structure's order.", "The formation energy is relative to hcp Hf, antiferromagnetic δ-Mn (lower in r²SCAN than its usual form) and fcc Ag.", "Our list of phases has no other structure of this formula, so none was compared.", "r²SCAN can give a metal moments that are too large, or that the real one lacks, and can choose the wrong order.", "r²SCAN's large moments on Mn made several metals' volumes over 5% too large in our tests."], "caution": "Some of these results are doubtful; see the notes after them.", "structure": {"cell": {"a": 3.163, "c": 17.386}, "sites": [["Hf", "1a", 0, 0, 0], ["Hf", "2g", 0, 0, 0.2083], ["Hf", "2g", 0, 0, 0.3837], ["Mn", "2h", 0.5, 0.5, 0.1058], ["Mn", "2h", 0.5, 0.5, 0.2992], ["Ag", "1d", 0.5, 0.5, 0.5]], "relaxed_in": "r²SCAN", "before_relaxation": {"source": "a calculated one from the Alexandria database", "space_group": "P4/mmm", "cell": {"a": 3.161, "c": 16.741}, "sites": [["Hf", "1a", 0, 0, 0], ["Hf", "2g", 0, 0, 0.1904], ["Hf", "2g", 0, 0, 0.3753], ["Mn", "2h", 0.5, 0.5, 0.0942], ["Mn", "2h", 0.5, 0.5, 0.2879], ["Ag", "1d", 0.5, 0.5, 0.5]]}}, "values": {"formation_energy_eV_per_atom": -0.02, "energy_above_hull_meV_per_atom": 126, "cohesive_energy_eV_per_atom": 4.78, "band_gap_eV": 0.0, "states_at_fermi_level_per_eV_per_atom": 0.71, "unenhanced_sommerfeld_coefficient_mJ_per_K2_per_mol_of_atoms": 1.67, "density_g_per_cm3": 11.65, "volume_Å3_per_atom": 17.39, "magnetic_order": "ferromagnetic", "kind_of_order_is_decided_in_this_method": false, "net_moment_μB_per_formula_unit": 5.01, "formation_energy_with_spin_orbit_eV_per_atom": -0.03, "band_gap_with_spin_orbit_eV": 0.0, "states_at_fermi_level_with_spin_orbit_per_eV_per_atom": 0.7, "dimensions_of_bonding": 3, "is_polar": false, "nearest_neighbours_Å": {"Hf–Mn": 2.68, "Hf–Ag": 3.01}, "neighbours": {"Hf1": "8 Mn at 2.90 Å and 6 Hf (4 at 3.16 and 2 at 3.62 Å)", "Hf2": "8 Mn (4 at 2.74 and 4 at 2.86 Å) and 6 Hf (1 at 3.05, 4 at 3.16 and 1 at 3.62 Å)", "Hf3": "4 Mn at 2.68 Å, 4 Ag at 3.01 Å and 5 Hf (1 at 3.05 and 4 at 3.16 Å)", "Mn1": "8 Hf (4 at 2.86 and 4 at 2.90 Å) and 4 Mn at 3.16 Å", "Mn2": "8 Hf (4 at 2.68 and 4 at 2.74 Å) and 4 Mn at 3.16 Å", "Ag": "8 Hf at 3.01 Å and 4 Ag at 3.16 Å"}, "shortest_distances_of_other_pairs_Å": {"Mn–Ag": 3.49}, "lowest_mixture_of_other_formulas": [{"formula": "HfMn2", "space_group": "P6_3/mmc", "share_of_atoms": 0.6, "formation_energy_eV_per_atom": -0.192, "structure_is_from": "the Materials Project"}, {"formula": "Hf2Ag", "space_group": "I4/mmm", "share_of_atoms": 0.3, "formation_energy_eV_per_atom": -0.105, "structure_is_from": "the Materials Project"}, {"formula": "Hf", "share_of_atoms": 0.1}], "energy_above_that_mixture_meV_per_atom": 126}, "notes_on_the_results": {"notes": ["The magnetic order is undecided, since the lowest states are too close to rank with confidence."]}, "run_times": {"relaxation_and_ground_state": ["The learned potential PET-OMat, first guess at the structure, which DFT may not use (10 atoms): 11 s on 4 vCPUs (AMD EPYC).", "r²SCAN single point, 3 runs (10 atoms, spin-polarised): from 80 s (288 k-points, light settings) to 3.6 min (50 k-points) on 4 vCPUs (Intel Xeon), summing to 6.3 min.", "r²SCAN relaxation, 5 runs (spin-polarised): from 33 s (10 atoms, 288 k-points, 11 steps) to 61 s (20 atoms, 120 k-points, 6 steps) on 16 vCPUs, summing to 3.6 min.", "r²SCAN single point, 10 runs (10 atoms, spin-polarised): from 29 s (324 k-points, light settings) to 1.8 min (484 k-points) on 4 vCPUs (Intel Xeon), summing to 8.8 min.", "r²SCAN single point, 27 runs (spin-polarised): from 12 s (10 atoms, 512 k-points, light settings) to 3.5 min (40 atoms, 128 k-points, light settings) on 16 vCPUs, summing to 27 min.", "r²SCAN single point with band energies (10 atoms, 512 k-points, bands at 151 k-points, spin-polarised): 35 s on 16 vCPUs (AMD EPYC).", "r²SCAN single point with density of states (10 atoms, 98 k-points, 784-point k-mesh for the density of states, spin-polarised): 16 s on 16 vCPUs (AMD EPYC).", "r²SCAN+SOC single point with density of states (10 atoms, 98 k-points, 784-point k-mesh for the density of states): 30 s on 16 vCPUs (AMD EPYC).", "Together these used 9.6 vCPU-hours."]}}